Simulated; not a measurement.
{"material": "Sm on O-terminated diamond(111)", "family": "contacts to diamond", "design": {"semiconductor": "diamond", "face": "(111)", "contact": "Sm", "termination": "O"}, "name": "Sm on O-terminated diamond(111)", "semiconductor": "diamond", "semiconductor_face": "(111)", "contact": "Sm", "contact_structure": "double hcp", "contact_space_group": "P6_3/mmc", "spin": "none, so any magnetic order is left out", "terminating_element": "O", "segregated_element": null, "method": "Periodic cells of alternating semiconductor and contact, each with two interfaces and its own orientation of the contact, which takes the strain. The learned potential PET-MAD chose each cell's endings and arrangement. Our DFT code then relaxed all but the semiconductor's middle in r²SCAN (PAW, 480 eV). A barrier joins r²SCAN's Fermi level to the bulk's HSE06 band edges through the electrostatic potential in that middle, with spin–orbit coupling in the valence edge. It and the interface energy are means of the cell's two interfaces. The interface energy is against the bulk semiconductor and the strained contact, whose strain energy is the learned potential's, at the chemical potentials given, which are in the middle of any range that is left free, and against the pure element for any added atoms. That with no reservoir has each cell at the potentials that favour it least, of those that the two crystals allow. A relaxation has settled once its forces are under 0.12 eV/Å and the next step promises under 0.03 eV, or once they are under 0.35 eV/Å and two steps have gained under 0.03 eV.", "check_against_measurements": {"summary": "This method failed its comparison with measurements on such contacts. Against published hole barriers of 38 contacts on bare or terminated diamond, it was 0.62 eV off (root mean square), and 0.31 eV too high on average. The difference between two contacts or terminations was 0.66 eV off, which ties with the 0.67 eV of predicting none. Compounds and interface energies are unchecked. That comparison came before terminated faces were made to keep their order, and a rerun of most of those cases was no better. The calculated gap is 5.30 eV, against a measured 5.47 (as quoted by Baumann and Nemanich, Journal of Applied Physics 83, 2072, 1998). So these values are this method's, and aren't known to be a real contact's.", "properties": {}}, "known_limit": "Where our DFT code holds a lanthanide's 4f shell in the core, it uses pslibrary's PAW files with an added f projector. That projector was set by agreement with VASP, so a repeat in VASP isn't wholly independent.", "notes": ["the interface energy includes the added atoms' binding, against their own gas or crystal, so it can be negative", "the 4f electrons of Sm are held in the core, as for a trivalent atom", "every interface is clean and at 0 K; the search lets the outer 3 to 4 Å of each crystal mix, which for a reactive metal can take up most or all of the contact, as that may be only 11 Å thick", "the search is short and can miss the lowest arrangement, and the barriers have no image lowering or band bending", "the k-mesh is shifted to leave out the zone's centre, so states at a band's very edge aren't sampled; a negative barrier means that the Fermi level lies in the band, and its size is rough", "VASP supplied the band edges' small steps from the k-mesh to the true extrema, and the spin–orbit shift", "the learned potential was given Y in place of Sm", "each face has one terminating atom for each of its outer atoms, and the search favoured arrangements that keep that layer on it under the contact"], "electron_barrier_eV": 4.28, "hole_barrier_eV": 1.02, "hse06_band_gap_eV": 5.3, "interface_energy_J_per_m2": -6.32, "interface_energy_with_no_reservoir_J_per_m2": -6.32, "values_are": "means over the cells", "cells_without_a_result": 0, "barrier_standard_error_eV": 0.37, "barrier_standard_error_is": "from the 0.52 eV by which such a contact's cells usually scatter", "chemical_potentials_against_the_elements_eV": {"C": 0.0, "Sm": 0.0}, "cells": [{"contact_face": "(0001)", "contact_strains_percent": [3.4, 3.4], "area_angstrom2": 49.4, "formula": "C180O18Sm28", "electron_barrier_eV": 4.3, "hole_barrier_eV": 0.99, "interface_energy_J_per_m2": -6.3, "k_mesh": [4, 4, 1], "largest_force_eV_per_angstrom": 0.213, "relaxation_settled": true, "thickest_mixed_layer_angstrom": 0.0, "contact_atoms": 28, "contact_atoms_over_3.6_angstrom_from_the_semiconductors": 20, "structure_from_the_learned_potential": {"lattice_angstrom": [[7.553, 0.0, 0.0], [-3.777, 6.541, 0.0], [3.141, -2.558, 42.534]], "species": ["Sm", "Sm", "Sm", "Sm", "Sm", "Sm", "Sm", "Sm", "O", "O", "O", "O", "O", "O", "O", "O", "O", "C", "C", "C", "C", "C", "C", "C", "C", "C", "C", "C", "C", "C", "C", "C", "C", "C", "C", "C", "C", "C", "C", "C", "C", "C", "C", "C", "C", "C", "C", "C", "C", "C", "C", "C", "C", "C", "C", "C", "C", "C", "C", "C", "C", "C", "C", "C", "C", "C", "C", "C", "C", "C", "C", "C", "C", "C", "C", "C", "C", "C", "C", "C", "C", "C", "C", "C", "C", "C", "C", "C", "C", "C", "C", "C", "C", "C", "C", "C", "C", "C", "C", "C", "C", "C", "C", "C", "C", "C", "C", "C", "C", "C", "C", "C", "C", "C", "C", "C", "C", "C", "C", "C", "C", "C", "C", "C", "C", "C", "C", "C", "C", "C", "C", "C", "C", "C", "C", "C", "C", "C", "C", "C", "C", "C", "C", "C", "C", "C", "C", "C", "C", "C", "C", "C", "C", "C", "C", "C", "C", "C", "C", "C", "C", "C", "C", "C", "C", "C", "C", "C", "C", "C", "C", "C", "C", "C", "C", "C", "C", "C", "C", "C", "C", "C", "C", "C", "C", "C", "C", "C", "C", "C", "C", "C", "C", "C", "C", "C", "C", "O", "O", "O", "O", "O", "O", "O", "O", "O", "Sm", "Sm", "Sm", "Sm", "Sm", "Sm", "Sm", "Sm", "Sm", "Sm", "Sm", "Sm", "Sm", "Sm", "Sm", "Sm", "Sm", "Sm", "Sm", "Sm"], "cartesian_positions_angstrom": [[0.05, 0.732, -16.653], [1.93, 4.021, -16.648], [-1.859, 4.005, -16.649], [3.814, 0.738, -16.61], [0.012, 2.901, -13.332], [3.698, 3.145, -13.318], [-2.027, 5.959, -13.317], [2.15, 6.141, -13.318], [-3.748, 6.543, -12.01], [2.505, 4.378, -12.012], [-0.027, 4.425, -11.975], [5.025, 4.338, -12.002], [6.249, 2.134, -11.975], [1.324, 2.168, -11.964], [4.925, 0.045, -11.779], [2.609, 0.079, -11.774], [3.792, 2.064, -11.774], [-0.008, 4.38, -10.581], [0.01, 0.003, -10.588], [2.511, 4.368, -10.588], [6.282, 2.166, -10.581], [5.033, 4.353, -10.582], [1.279, 2.179, -10.576], [5.01, 0.011, -10.446], [2.538, 0.017, -10.442], [3.78, 2.155, -10.443], [-0.001, 2.908, -10.064], [3.776, 5.088, -10.071], [1.252, 5.083, -10.018], [-1.26, 5.082, -10.017], [6.299, 0.728, -10.02], [2.514, 2.912, -10.016], [1.257, 0.735, -10.014], [5.043, 2.906, -10.013], [3.776, 0.728, -9.891], [0.001, 2.908, -8.498], [3.776, 5.088, -8.506], [-1.261, 5.077, -8.478], [1.257, 5.077, -8.48], [2.51, 2.913, -8.477], [1.249, 0.733, -8.478], [6.304, 0.728, -8.48], [5.044, 2.911, -8.476], [3.778, 0.727, -8.413], [2.52, 5.811, -7.973], [-2.522, 5.814, -7.973], [-0.001, 1.457, -7.961], [3.776, 3.639, -7.972], [1.257, 3.632, -7.961], [-1.256, 3.631, -7.961], [5.046, 1.457, -7.941], [2.51, 1.458, -7.943], [-0.001, 5.805, -7.943], [-2.52, 5.813, -6.428], [2.52, 5.811, -6.427], [-0.0, 1.458, -6.419], [5.041, 1.456, -6.411], [3.776, 3.636, -6.427], [-1.255, 3.634, -6.42], [1.256, 3.632, -6.42], [-0.001, 5.806, -6.412], [2.512, 1.456, -6.412], [-0.001, 0.0, -5.913], [3.776, 2.184, -5.906], [-1.262, 6.539, -5.906], [1.262, 6.538, -5.906], [2.518, 4.359, -5.91], [-2.519, 4.361, -5.912], [6.296, 2.182, -5.902], [0.001, 4.357, -5.899], [1.257, 2.181, -5.9], [3.777, 2.181, -4.364], [0.0, -0.001, -4.369], [2.516, -0.001, -4.366], [1.26, 6.54, -4.365], [2.518, 4.361, -4.367], [-1.258, 2.18, -4.363], [0.001, 4.36, -4.36], [1.258, 2.18, -4.36], [-2.519, 4.361, -4.369], [5.036, 2.909, -3.851], [3.777, 5.088, -3.853], [6.296, 0.725, -3.852], [-0.001, 2.906, -3.848], [-1.26, 5.086, -3.851], [1.257, 0.724, -3.851], [2.518, 2.908, -3.851], [1.261, 5.087, -3.85], [3.776, 0.725, -3.853], [5.036, 2.907, -2.313], [3.777, 5.088, -2.313], [6.294, 0.727, -2.313], [0.0, 2.907, -2.313], [-1.259, 5.088, -2.313], [1.259, 0.727, -2.313], [2.518, 2.907, -2.313], [1.259, 5.088, -2.313], [3.777, 0.727, -2.313], [-1.259, 3.634, -1.799], [-2.518, 5.814, -1.799], [0.0, 1.454, -1.799], [1.259, 3.634, -1.799], [0.0, 5.814, -1.799], [2.518, 1.454, -1.799], [3.777, 3.634, -1.799], [2.518, 5.814, -1.799], [5.036, 1.454, -1.799], [-1.259, 3.634, -0.257], [-2.518, 5.814, -0.257], [0.0, 1.454, -0.257], [1.259, 3.634, -0.257], [0.0, 5.814, -0.257], [2.518, 1.454, -0.257], [3.777, 3.634, -0.257], [2.518, 5.814, -0.257], [5.036, 1.454, -0.257], [0.0, 4.361, 0.257], [-1.259, 6.541, 0.257], [1.259, 2.18, 0.257], [2.518, 4.361, 0.257], [1.259, 6.541, 0.257], [3.777, 2.18, 0.257], [5.036, 4.361, 0.257], [0.0, 0.0, 0.257], [-1.259, 2.18, 0.257], [0.0, 4.361, 1.799], [-1.259, 6.541, 1.799], [1.259, 2.18, 1.799], [2.518, 4.361, 1.799], [1.259, 6.541, 1.799], [3.777, 2.18, 1.799], [5.036, 4.361, 1.799], [0.0, 0.0, 1.799], [-1.259, 2.18, 1.799], [1.259, 5.088, 2.313], [3.777, 0.727, 2.313], [2.518, 2.907, 2.313], [3.777, 5.088, 2.313], [6.294, 0.727, 2.313], [5.036, 2.907, 2.313], [-1.259, 5.088, 2.313], [1.259, 0.727, 2.313], [0.0, 2.907, 2.313], [1.257, 5.091, 3.85], [3.775, 0.726, 3.845], [2.52, 2.904, 3.851], [3.778, 5.088, 3.858], [6.293, 0.728, 3.846], [5.035, 2.907, 3.847], [-1.261, 5.088, 3.856], [1.26, 0.725, 3.857], [-0.005, 2.908, 3.851], [2.524, 1.449, 4.365], [1.259, 3.633, 4.353], [2.516, 5.821, 4.363], [-1.266, 3.632, 4.364], [-0.002, 5.822, 4.367], [3.781, 3.629, 4.366], [5.033, 1.452, 4.36], [-0.006, 1.451, 4.362], [-2.517, 5.814, 4.378], [1.259, 3.633, 5.882], [2.521, 5.819, 5.903], [-0.0, 5.823, 5.907], [2.524, 1.448, 5.906], [-1.264, 3.631, 5.904], [5.032, 1.449, 5.902], [-0.005, 1.449, 5.903], [3.782, 3.634, 5.906], [-2.521, 5.814, 5.932], [-0.006, 4.367, 6.389], [1.259, 2.171, 6.39], [2.524, 4.364, 6.394], [5.038, 0.007, 6.43], [3.788, 2.178, 6.431], [6.282, 2.172, 6.428], [-1.258, 6.539, 6.443], [-0.004, 0.002, 6.444], [5.036, 4.357, 6.445], [-0.004, 4.366, 7.89], [1.259, 2.176, 7.89], [2.525, 4.361, 7.897], [5.034, 0.005, 7.978], [-1.263, 2.176, 7.978], [3.783, 2.178, 7.981], [2.522, 0.003, 8.007], [-2.516, 4.357, 8.008], [-0.005, 0.0, 8.006], [0.022, 2.922, 8.385], [1.261, 5.062, 8.39], [2.495, 2.915, 8.392], [-1.238, 5.079, 8.514], [3.761, 5.076, 8.517], [1.257, 0.749, 8.512], [6.293, 0.722, 8.54], [3.775, 0.728, 8.546], [5.04, 2.907, 8.543], [0.089, 2.968, 9.718], [1.256, 4.978, 9.722], [2.424, 2.951, 9.724], [-1.192, 5.058, 9.902], [3.718, 5.048, 9.906], [1.249, 0.797, 9.904], [6.281, 0.724, 9.965], [3.784, 0.737, 9.972], [5.047, 2.899, 9.969], [-2.51, 5.812, 11.25], [-0.798, 2.387, 11.278], [1.24, 6.044, 11.28], [3.376, 2.461, 11.28], [5.066, 1.451, 14.56], [-0.609, 4.725, 14.611], [3.183, 4.733, 14.618], [1.291, 1.444, 14.616], [-2.487, 5.811, 17.387], [-0.595, 2.54, 17.38], [1.286, 5.804, 17.378], [3.172, 2.543, 17.38], [1.292, 1.447, 20.253], [-0.595, 4.716, 20.253], [5.067, 1.447, 20.252], [3.178, 4.716, 20.252], [3.178, 0.36, 23.113], [1.298, 3.632, 23.124], [6.949, 0.352, 23.126], [5.061, 3.637, 23.126]]}, "structure_relaxed_in_r2scan": {"lattice_angstrom": [[7.553, 0.0, 0.0], [-3.777, 6.541, 0.0], [3.171, -2.567, 42.954]], "species": ["Sm", "Sm", "Sm", "Sm", "Sm", "Sm", "Sm", "Sm", "O", "O", "O", "O", "O", "O", "O", "O", "O", "C", "C", "C", "C", "C", "C", "C", "C", "C", "C", "C", "C", "C", "C", "C", "C", "C", "C", "C", "C", "C", "C", "C", "C", "C", "C", "C", "C", "C", "C", "C", "C", "C", "C", "C", "C", "C", "C", "C", "C", "C", "C", "C", "C", "C", "C", "C", "C", "C", "C", "C", "C", "C", "C", "C", "C", "C", "C", "C", "C", "C", "C", "C", "C", "C", "C", "C", "C", "C", "C", "C", "C", "C", "C", "C", "C", "C", "C", "C", "C", "C", "C", "C", "C", "C", "C", "C", "C", "C", "C", "C", "C", "C", "C", "C", "C", "C", "C", "C", "C", "C", "C", "C", "C", "C", "C", "C", "C", "C", "C", "C", "C", "C", "C", "C", "C", "C", "C", "C", "C", "C", "C", "C", "C", "C", "C", "C", "C", "C", "C", "C", "C", "C", "C", "C", "C", "C", "C", "C", "C", "C", "C", "C", "C", "C", "C", "C", "C", "C", "C", "C", "C", "C", "C", "C", "C", "C", "C", "C", "C", "C", "C", "C", "C", "C", "C", "C", "C", "C", "C", "C", "C", "C", "C", "C", "C", "C", "C", "C", "C", "O", "O", "O", "O", "O", "O", "O", "O", "O", "Sm", "Sm", "Sm", "Sm", "Sm", "Sm", "Sm", "Sm", "Sm", "Sm", "Sm", "Sm", "Sm", "Sm", "Sm", "Sm", "Sm", "Sm", "Sm", "Sm"], "cartesian_positions_angstrom": [[0.071, 0.714, -16.86], [1.933, 4.016, -16.859], [-1.883, 3.986, -16.863], [3.815, 0.716, -16.855], [-0.003, 2.91, -13.414], [3.654, 3.089, -13.415], [-1.992, 5.984, -13.414], [2.099, 6.19, -13.422], [-3.758, 6.552, -12.023], [2.494, 4.382, -12.022], [-0.022, 4.439, -11.982], [5.028, 4.338, -12.02], [6.24, 2.13, -11.98], [1.334, 2.164, -11.984], [4.929, 0.041, -11.779], [2.607, 0.078, -11.78], [3.8, 2.068, -11.778], [-0.01, 4.387, -10.587], [0.001, 0.006, -10.601], [2.51, 4.374, -10.6], [6.277, 2.169, -10.585], [5.028, 4.356, -10.596], [1.277, 2.182, -10.589], [5.009, 0.012, -10.45], [2.53, 0.021, -10.452], [3.777, 2.163, -10.45], [0.002, 2.91, -10.072], [3.777, 5.091, -10.079], [1.257, 5.082, -10.02], [-1.263, 5.085, -10.025], [6.3, 0.728, -10.023], [2.516, 2.918, -10.024], [1.253, 0.734, -10.022], [5.043, 2.911, -10.018], [3.776, 0.73, -9.904], [-0.002, 2.907, -8.5], [3.774, 5.087, -8.512], [-1.264, 5.081, -8.482], [1.262, 5.076, -8.482], [2.51, 2.92, -8.481], [1.25, 0.731, -8.484], [6.305, 0.73, -8.481], [5.047, 2.913, -8.479], [3.775, 0.726, -8.421], [2.522, 5.812, -7.975], [-2.525, 5.812, -7.975], [0.003, 1.457, -7.966], [3.781, 3.639, -7.975], [1.253, 3.632, -7.965], [-1.254, 3.634, -7.966], [5.044, 1.458, -7.948], [2.509, 1.46, -7.949], [0.003, 5.802, -7.95], [-2.521, 5.812, -6.429], [2.522, 5.809, -6.428], [-0.0, 1.455, -6.422], [5.042, 1.455, -6.416], [3.777, 3.637, -6.429], [-1.257, 3.634, -6.423], [1.259, 3.632, -6.421], [0.001, 5.806, -6.418], [2.512, 1.456, -6.418], [-0.0, -0.001, -5.914], [3.777, 2.182, -5.911], [-1.26, 6.538, -5.909], [1.262, 6.538, -5.908], [2.52, 4.359, -5.909], [-2.518, 4.361, -5.914], [6.297, 2.182, -5.906], [0.001, 4.357, -5.905], [1.257, 2.18, -5.904], [3.777, 2.18, -4.368], [0.0, -0.002, -4.372], [2.516, -0.002, -4.367], [1.262, 6.538, -4.365], [2.518, 4.36, -4.367], [-1.258, 2.179, -4.366], [0.002, 4.358, -4.365], [1.258, 2.179, -4.364], [-2.519, 4.36, -4.372], [5.036, 2.907, -3.855], [3.778, 5.087, -3.855], [6.297, 0.725, -3.854], [-0.001, 2.905, -3.853], [-1.26, 5.085, -3.855], [1.257, 0.724, -3.853], [2.518, 2.907, -3.854], [1.26, 5.085, -3.852], [3.777, 0.725, -3.856], [5.036, 2.907, -2.313], [3.777, 5.088, -2.313], [6.294, 0.727, -2.313], [0.0, 2.907, -2.313], [-1.259, 5.088, -2.313], [1.259, 0.727, -2.313], [2.518, 2.907, -2.313], [1.259, 5.088, -2.313], [3.777, 0.727, -2.313], [-1.259, 3.634, -1.799], [-2.518, 5.814, -1.799], [0.0, 1.454, -1.799], [1.259, 3.634, -1.799], [0.0, 5.814, -1.799], [2.518, 1.454, -1.799], [3.777, 3.634, -1.799], [2.518, 5.814, -1.799], [5.036, 1.454, -1.799], [-1.259, 3.634, -0.257], [-2.518, 5.814, -0.257], [0.0, 1.454, -0.257], [1.259, 3.634, -0.257], [0.0, 5.814, -0.257], [2.518, 1.454, -0.257], [3.777, 3.634, -0.257], [2.518, 5.814, -0.257], [5.036, 1.454, -0.257], [0.0, 4.361, 0.257], [-1.259, 6.541, 0.257], [1.259, 2.18, 0.257], [2.518, 4.361, 0.257], [1.259, 6.541, 0.257], [3.777, 2.18, 0.257], [5.036, 4.361, 0.257], [0.0, 0.0, 0.257], [-1.259, 2.18, 0.257], [0.0, 4.361, 1.799], [-1.259, 6.541, 1.799], [1.259, 2.18, 1.799], [2.518, 4.361, 1.799], [1.259, 6.541, 1.799], [3.777, 2.18, 1.799], [5.036, 4.361, 1.799], [0.0, 0.0, 1.799], [-1.259, 2.18, 1.799], [1.259, 5.088, 2.313], [3.777, 0.727, 2.313], [2.518, 2.907, 2.313], [3.777, 5.088, 2.313], [6.294, 0.727, 2.313], [5.036, 2.907, 2.313], [-1.259, 5.088, 2.313], [1.259, 0.727, 2.313], [0.0, 2.907, 2.313], [1.258, 5.091, 3.854], [3.777, 0.729, 3.849], [2.519, 2.906, 3.854], [3.778, 5.089, 3.859], [6.294, 0.73, 3.849], [5.034, 2.908, 3.849], [-1.264, 5.089, 3.859], [1.257, 0.724, 3.86], [-0.003, 2.906, 3.855], [2.521, 1.449, 4.366], [1.259, 3.635, 4.361], [2.519, 5.823, 4.366], [-1.266, 3.633, 4.368], [-0.003, 5.822, 4.365], [3.782, 3.633, 4.367], [5.036, 1.455, 4.364], [-0.005, 1.45, 4.37], [-2.52, 5.814, 4.381], [1.26, 3.633, 5.885], [2.52, 5.82, 5.905], [-0.002, 5.822, 5.905], [2.524, 1.446, 5.906], [-1.266, 3.632, 5.908], [5.033, 1.451, 5.906], [-0.006, 1.448, 5.909], [3.783, 3.634, 5.906], [-2.52, 5.813, 5.935], [-0.006, 4.366, 6.392], [1.261, 2.169, 6.39], [2.527, 4.365, 6.394], [5.037, 0.007, 6.432], [3.787, 2.176, 6.431], [6.284, 2.173, 6.43], [-1.256, 6.541, 6.445], [-0.004, 0.001, 6.447], [5.036, 4.356, 6.447], [-0.006, 4.363, 7.895], [1.255, 2.174, 7.892], [2.522, 4.365, 7.896], [5.035, 0.007, 7.985], [-1.264, 2.175, 7.983], [3.781, 2.177, 7.984], [2.519, 0.006, 8.007], [-2.513, 4.354, 8.008], [-0.008, 0.0, 8.006], [0.023, 2.917, 8.397], [1.263, 5.062, 8.395], [2.501, 2.914, 8.399], [-1.234, 5.078, 8.519], [3.769, 5.071, 8.519], [1.259, 0.744, 8.519], [6.298, 0.722, 8.548], [3.778, 0.724, 8.55], [5.043, 2.905, 8.549], [0.088, 2.965, 9.723], [1.263, 4.984, 9.722], [2.426, 2.952, 9.724], [-1.182, 5.052, 9.906], [3.714, 5.04, 9.906], [1.256, 0.809, 9.906], [6.292, 0.722, 9.974], [3.774, 0.732, 9.977], [5.044, 2.908, 9.977], [-2.512, 5.814, 11.328], [-0.769, 2.422, 11.376], [1.24, 5.998, 11.375], [3.326, 2.477, 11.378], [5.048, 1.453, 14.752], [-0.636, 4.731, 14.745], [3.149, 4.728, 14.751], [1.27, 1.458, 14.752], [-2.519, 5.82, 17.527], [-0.622, 2.538, 17.537], [1.272, 5.825, 17.546], [3.172, 2.542, 17.546], [1.294, 1.434, 20.401], [-0.595, 4.714, 20.398], [5.072, 1.447, 20.429], [3.182, 4.712, 20.42], [3.207, 0.342, 23.287], [1.318, 3.598, 23.281], [6.974, 0.342, 23.291], [5.112, 3.613, 23.298]]}}, {"contact_face": "(0001)", "contact_strains_percent": [5.3, 5.3], "area_angstrom2": 38.4, "formula": "C140O14Sm21", "electron_barrier_eV": 4.25, "hole_barrier_eV": 1.05, "interface_energy_J_per_m2": -6.34, "k_mesh": [6, 6, 1], "largest_force_eV_per_angstrom": 0.16, "relaxation_settled": true, "thickest_mixed_layer_angstrom": 0.0, "contact_atoms": 21, "contact_atoms_over_3.6_angstrom_from_the_semiconductors": 15, "structure_from_the_learned_potential": {"lattice_angstrom": [[-1.259, 6.541, 0.0], [-5.035, -4.361, 0.0], [-0.343, -3.462, 42.344]], "species": ["Sm", "Sm", "Sm", "Sm", "Sm", "Sm", "O", "O", "O", "O", "O", "O", "O", "C", "C", "C", "C", "C", "C", "C", "C", "C", "C", "C", "C", "C", "C", "C", "C", "C", "C", "C", "C", "C", "C", "C", "C", "C", "C", "C", "C", "C", "C", "C", "C", "C", "C", "C", "C", "C", "C", "C", "C", "C", "C", "C", "C", "C", "C", "C", "C", "C", "C", "C", "C", "C", "C", "C", "C", "C", "C", "C", "C", "C", "C", "C", "C", "C", "C", "C", "C", "C", "C", "C", "C", "C", "C", "C", "C", "C", "C", "C", "C", "C", "C", "C", "C", "C", "C", "C", "C", "C", "C", "C", "C", "C", "C", "C", "C", "C", "C", "C", "C", "C", "C", "C", "C", "C", "C", "C", "C", "C", "C", "C", "C", "C", "C", "C", "C", "C", "C", "C", "C", "C", "C", "C", "C", "C", "C", "C", "C", "C", "C", "C", "C", "C", "C", "C", "C", "C", "C", "C", "C", "O", "O", "O", "O", "O", "O", "O", "Sm", "Sm", "Sm", "Sm", "Sm", "Sm", "Sm", "Sm", "Sm", "Sm", "Sm", "Sm", "Sm", "Sm", "Sm"], "cartesian_positions_angstrom": [[-5.379, 0.527, -16.64], [-4.138, 4.143, -16.619], [-1.624, 1.266, -16.599], [-5.496, 2.915, -13.311], [-3.621, -0.214, -13.298], [-2.028, 3.211, -13.295], [-3.772, 2.188, -12.098], [-3.755, -2.108, -11.97], [-5.112, -0.005, -11.943], [-1.183, 2.103, -11.891], [-2.563, 4.426, -11.861], [-2.422, 0.04, -11.82], [-0.069, -0.082, -11.816], [-3.774, 2.181, -10.634], [-3.777, -2.155, -10.568], [-5.06, 0.002, -10.551], [-1.236, 2.158, -10.522], [-2.533, 4.379, -10.509], [-2.497, 0.011, -10.48], [-1.27, 6.528, -10.478], [-3.782, 0.741, -10.046], [-5.024, 2.915, -10.056], [-2.522, 2.902, -10.045], [-5.032, -1.449, -10.019], [-2.527, -1.448, -9.988], [-1.265, 5.084, -9.977], [-1.252, 0.726, -9.951], [-3.782, 0.739, -8.492], [-2.521, 2.899, -8.489], [-5.03, -1.453, -8.479], [-5.021, 2.91, -8.497], [-2.52, -1.451, -8.466], [-1.254, 0.731, -8.448], [-1.255, 5.081, -8.461], [-1.258, 3.629, -7.959], [-5.022, -2.907, -7.957], [-3.776, 3.634, -7.964], [-5.032, 1.457, -7.963], [-3.777, -0.719, -7.963], [-1.254, -0.729, -7.941], [-2.52, 1.455, -7.956], [-1.261, 3.624, -6.417], [-5.026, -2.912, -6.418], [-1.26, -0.734, -6.409], [-3.774, 3.627, -6.424], [-3.779, -0.726, -6.421], [-5.036, 1.456, -6.42], [-2.521, 1.449, -6.418], [-1.256, 2.172, -5.906], [-0.002, -0.004, -5.902], [-3.772, -2.183, -5.906], [-2.52, 4.352, -5.905], [-5.038, -0.001, -5.909], [-2.519, -0.004, -5.9], [-3.777, 2.178, -5.9], [-3.775, -2.182, -4.364], [-6.296, 2.175, -4.363], [-1.256, 2.178, -4.366], [-5.036, -0.004, -4.367], [-2.517, 4.356, -4.366], [-2.521, -0.003, -4.363], [-3.776, 2.178, -4.36], [-5.034, -1.455, -3.853], [-1.258, 5.083, -3.856], [-3.779, 0.723, -3.85], [-5.039, 2.905, -3.853], [-1.26, 0.724, -3.854], [-2.514, 2.902, -3.849], [-2.517, -1.458, -3.851], [-5.036, -1.454, -2.313], [-1.259, 5.088, -2.313], [-3.777, 0.727, -2.313], [-5.036, 2.907, -2.313], [-1.259, 0.727, -2.313], [-2.518, 2.907, -2.313], [-2.518, -1.454, -2.313], [-3.777, -0.727, -1.799], [-5.036, 1.454, -1.799], [-2.518, 1.454, -1.799], [-3.777, 3.634, -1.799], [-5.036, -2.907, -1.799], [-1.259, 3.634, -1.799], [-1.259, -0.727, -1.799], [-3.777, -0.727, -0.257], [-5.036, 1.454, -0.257], [-2.518, 1.454, -0.257], [-3.777, 3.634, -0.257], [-5.036, -2.907, -0.257], [-1.259, 3.634, -0.257], [-1.259, -0.727, -0.257], [-2.518, 0.0, 0.257], [-3.777, 2.18, 0.257], [-1.259, 2.18, 0.257], [-2.518, 4.361, 0.257], [-3.777, -2.18, 0.257], [-5.036, 0.0, 0.257], [-1.259, 6.541, 0.257], [-2.518, 0.0, 1.799], [-3.777, 2.18, 1.799], [-1.259, 2.18, 1.799], [-2.518, 4.361, 1.799], [-3.777, -2.18, 1.799], [-5.036, 0.0, 1.799], [-1.259, 6.541, 1.799], [-1.259, 0.727, 2.313], [-2.518, 2.907, 2.313], [-5.036, -1.454, 2.313], [-1.259, 5.088, 2.313], [-2.518, -1.454, 2.313], [-3.777, 0.727, 2.313], [-5.036, 2.907, 2.313], [-1.263, 0.731, 3.852], [-2.522, 2.908, 3.854], [-5.038, -1.456, 3.853], [-1.26, 5.089, 3.851], [-2.516, -1.455, 3.854], [-3.775, 0.728, 3.855], [-5.041, 2.908, 3.85], [-1.261, 3.636, 4.365], [-3.785, 3.63, 4.369], [-2.522, 1.455, 4.373], [-3.773, -0.731, 4.371], [-5.038, -2.91, 4.373], [-5.039, 1.456, 4.368], [-1.256, -0.718, 4.365], [-1.26, 3.636, 5.895], [-3.785, 3.637, 5.908], [-2.522, 1.456, 5.912], [-3.771, -0.725, 5.912], [-5.034, -2.906, 5.914], [-1.257, -0.717, 5.906], [-5.035, 1.46, 5.912], [-2.521, 4.369, 6.4], [-1.261, 2.181, 6.411], [-5.03, -0.002, 6.407], [-2.515, 0.005, 6.428], [-3.776, -2.182, 6.441], [-3.786, 2.184, 6.436], [-5.032, -4.348, 6.437], [-2.518, 4.363, 7.908], [-5.037, -0.014, 7.922], [-1.262, 2.182, 7.929], [-2.522, 0.002, 7.971], [-3.776, -2.186, 8.0], [-3.791, 2.174, 7.993], [-5.034, -4.352, 8.0], [-1.25, 5.066, 8.423], [-2.514, 2.924, 8.429], [-5.058, -1.459, 8.458], [-2.491, -1.448, 8.481], [-3.795, 0.698, 8.498], [-1.28, 0.747, 8.503], [-5.034, 2.905, 8.584], [-1.214, 4.986, 9.759], [-2.496, 2.998, 9.769], [-5.122, -1.462, 9.805], [-2.414, -1.436, 9.856], [-3.818, 0.636, 9.885], [-1.329, 0.79, 9.902], [-5.036, 2.9, 10.065], [-2.996, 1.878, 11.244], [-3.833, -1.616, 11.247], [-1.607, 6.126, 11.245], [-3.235, 4.329, 14.537], [-0.691, 1.4, 14.549], [-4.468, 0.709, 14.56], [-2.802, 2.146, 17.3], [-4.056, -1.49, 17.3], [-1.546, 5.778, 17.301], [-3.218, 4.326, 20.139], [-4.476, 0.691, 20.14], [-0.699, 1.418, 20.143], [-1.13, 3.611, 22.978], [-2.381, -0.037, 22.979], [-4.895, 2.88, 22.979]]}, "structure_relaxed_in_r2scan": {"lattice_angstrom": [[-1.259, 6.541, 0.0], [-5.035, -4.361, 0.0], [-0.341, -3.514, 42.945]], "species": ["Sm", "Sm", "Sm", "Sm", "Sm", "Sm", "O", "O", "O", "O", "O", "O", "O", "C", "C", "C", "C", "C", "C", "C", "C", "C", "C", "C", "C", "C", "C", "C", "C", "C", "C", "C", "C", "C", "C", "C", "C", "C", "C", "C", "C", "C", "C", "C", "C", "C", "C", "C", "C", "C", "C", "C", "C", "C", "C", "C", "C", "C", "C", "C", "C", "C", "C", "C", "C", "C", "C", "C", "C", "C", "C", "C", "C", "C", "C", "C", "C", "C", "C", "C", "C", "C", "C", "C", "C", "C", "C", "C", "C", "C", "C", "C", "C", "C", "C", "C", "C", "C", "C", "C", "C", "C", "C", "C", "C", "C", "C", "C", "C", "C", "C", "C", "C", "C", "C", "C", "C", "C", "C", "C", "C", "C", "C", "C", "C", "C", "C", "C", "C", "C", "C", "C", "C", "C", "C", "C", "C", "C", "C", "C", "C", "C", "C", "C", "C", "C", "C", "C", "C", "C", "C", "C", "C", "O", "O", "O", "O", "O", "O", "O", "Sm", "Sm", "Sm", "Sm", "Sm", "Sm", "Sm", "Sm", "Sm", "Sm", "Sm", "Sm", "Sm", "Sm", "Sm"], "cartesian_positions_angstrom": [[-5.37, 0.572, -16.84], [-4.112, 4.196, -16.839], [-1.599, 1.308, -16.833], [-5.649, 3.023, -13.404], [-3.6, -0.034, -13.398], [-2.04, 3.329, -13.397], [-3.772, 2.171, -12.12], [-3.735, -2.103, -11.972], [-5.132, -0.009, -11.962], [-1.186, 2.094, -11.956], [-2.577, 4.44, -11.841], [-2.408, 0.024, -11.828], [-0.05, -0.101, -11.823], [-3.772, 2.171, -10.649], [-3.764, -2.164, -10.577], [-5.06, -0.012, -10.574], [-1.235, 2.151, -10.57], [-2.524, 4.368, -10.504], [-2.491, -0.005, -10.494], [-1.262, 6.513, -10.49], [-3.788, 0.732, -10.058], [-5.024, 2.91, -10.06], [-2.522, 2.895, -10.063], [-5.036, -1.455, -10.042], [-2.523, -1.451, -9.982], [-1.261, 5.081, -9.974], [-1.254, 0.729, -9.971], [-3.782, 0.731, -8.495], [-2.52, 2.893, -8.5], [-5.032, -1.457, -8.493], [-5.026, 2.908, -8.496], [-2.523, -1.459, -8.466], [-1.256, 0.73, -8.459], [-1.253, 5.076, -8.462], [-1.259, 3.624, -7.968], [-5.031, -2.906, -7.965], [-3.774, 3.628, -7.968], [-5.032, 1.456, -7.968], [-3.78, -0.725, -7.967], [-1.258, -0.73, -7.954], [-2.522, 1.454, -7.963], [-1.261, 3.627, -6.426], [-5.027, -2.907, -6.424], [-1.261, -0.729, -6.421], [-3.777, 3.629, -6.426], [-3.779, -0.721, -6.425], [-5.035, 1.452, -6.427], [-2.52, 1.454, -6.422], [-1.255, 2.177, -5.91], [0.001, -0.001, -5.91], [-3.774, -2.177, -5.912], [-2.519, 4.357, -5.908], [-5.037, -0.002, -5.91], [-2.518, 0.002, -5.907], [-3.778, 2.178, -5.91], [-3.777, -2.18, -4.37], [-6.293, 2.182, -4.368], [-1.26, 2.18, -4.369], [-5.038, 0.001, -4.368], [-2.519, 4.362, -4.366], [-2.518, 0.002, -4.366], [-3.775, 2.181, -4.37], [-5.036, -1.454, -3.856], [-1.26, 5.089, -3.854], [-3.778, 0.728, -3.855], [-5.033, 2.908, -3.854], [-1.258, 0.728, -3.854], [-2.518, 2.908, -3.854], [-2.52, -1.453, -3.855], [-5.036, -1.454, -2.313], [-1.259, 5.088, -2.313], [-3.777, 0.727, -2.313], [-5.036, 2.907, -2.313], [-1.259, 0.727, -2.313], [-2.518, 2.907, -2.313], [-2.518, -1.454, -2.313], [-3.777, -0.727, -1.799], [-5.036, 1.454, -1.799], [-2.518, 1.454, -1.799], [-3.777, 3.634, -1.799], [-5.036, -2.907, -1.799], [-1.259, 3.634, -1.799], [-1.259, -0.727, -1.799], [-3.777, -0.727, -0.257], [-5.036, 1.454, -0.257], [-2.518, 1.454, -0.257], [-3.777, 3.634, -0.257], [-5.036, -2.907, -0.257], [-1.259, 3.634, -0.257], [-1.259, -0.727, -0.257], [-2.518, 0.0, 0.257], [-3.777, 2.18, 0.257], [-1.259, 2.18, 0.257], [-2.518, 4.361, 0.257], [-3.777, -2.18, 0.257], [-5.036, 0.0, 0.257], [-1.259, 6.541, 0.257], [-2.518, 0.0, 1.799], [-3.777, 2.18, 1.799], [-1.259, 2.18, 1.799], [-2.518, 4.361, 1.799], [-3.777, -2.18, 1.799], [-5.036, 0.0, 1.799], [-1.259, 6.541, 1.799], [-1.259, 0.727, 2.313], [-2.518, 2.907, 2.313], [-5.036, -1.454, 2.313], [-1.259, 5.088, 2.313], [-2.518, -1.454, 2.313], [-3.777, 0.727, 2.313], [-5.036, 2.907, 2.313], [-1.26, 0.731, 3.854], [-2.519, 2.908, 3.853], [-5.036, -1.451, 3.853], [-1.262, 5.09, 3.852], [-2.518, -1.453, 3.855], [-3.778, 0.728, 3.854], [-5.037, 2.909, 3.852], [-1.26, 3.636, 4.367], [-3.779, 3.632, 4.369], [-2.523, 1.454, 4.37], [-3.773, -0.728, 4.369], [-5.034, -2.904, 4.37], [-5.038, 1.457, 4.368], [-1.259, -0.72, 4.37], [-1.256, 3.633, 5.897], [-3.778, 3.632, 5.909], [-2.521, 1.456, 5.912], [-3.769, -0.732, 5.912], [-5.03, -2.905, 5.911], [-1.254, -0.717, 5.912], [-5.036, 1.457, 5.91], [-2.52, 4.369, 6.403], [-1.26, 2.177, 6.412], [-5.027, 0.0, 6.408], [-2.517, 0.005, 6.434], [-3.769, -2.187, 6.443], [-3.787, 2.18, 6.441], [-5.029, -4.345, 6.442], [-2.513, 4.367, 7.912], [-5.024, -0.007, 7.923], [-1.258, 2.177, 7.928], [-2.514, -0.0, 7.982], [-3.763, -2.187, 8.004], [-3.782, 2.174, 8.003], [-5.029, -4.349, 8.005], [-1.249, 5.077, 8.434], [-2.514, 2.936, 8.436], [-5.057, -1.449, 8.45], [-2.491, -1.44, 8.508], [-3.788, 0.706, 8.52], [-1.279, 0.75, 8.519], [-5.032, 2.914, 8.588], [-1.198, 4.991, 9.765], [-2.478, 3.017, 9.768], [-5.136, -1.469, 9.788], [-2.41, -1.438, 9.887], [-3.818, 0.644, 9.912], [-1.314, 0.8, 9.916], [-5.024, 2.912, 10.056], [-3.008, 1.958, 11.342], [-3.898, -1.523, 11.338], [-1.626, 6.097, 11.342], [-3.294, 4.352, 14.775], [-0.774, 1.443, 14.781], [-4.544, 0.739, 14.781], [-2.895, 2.182, 17.564], [-4.17, -1.446, 17.561], [-1.643, 5.82, 17.566], [-3.243, 4.334, 20.43], [-4.506, 0.707, 20.436], [-0.733, 1.442, 20.446], [-1.07, 3.593, 23.317], [-2.325, -0.047, 23.31], [-4.831, 2.857, 23.315]]}}], "run_times": ["structure search with the learned potential PET-MAD, 2 runs (175 to 226 atoms): 1,748 to 1,870 s each on 16 vCPUs (AMD EPYC).", "r²SCAN relaxation in our DFT code, 2 runs (175 to 226 atoms): 198 to 342 s each on 16 vCPUs (Intel Xeon).", "r²SCAN single point in our DFT code, 2 runs (175 to 226 atoms): 998 to 1,067 s each on 16 vCPUs (Intel Xeon)."]}